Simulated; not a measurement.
{"formula": "Cs3Ag2PdBr9", "space_group": "P-3m1", "property": "electric field gradients and quadrupole couplings", "method": {"name": "r²SCAN+rVV10", "program": "dft", "known_error": "In our tests on 74 crystals, 83 quadrupole couplings of various elements lay typically 10% from the measured ones, and within 25% four times in five, though small ones can be far off."}, "notes": ["The gradients are for atoms at rest. Vzz is the tensor's principal value of largest size. A coupling is the size of eQVzz/h, for the isotope's tabulated quadrupole moment Q (Stone, IAEA, INDC(NDS)-0833, 2021). A site's number counts its element's sites in the structure's order."], "caution": "Some of these results are doubtful; see the notes after them.", "structure": {"cell": {"a": 7.558, "c": 9.212}, "sites": [["Cs", "1a", 0, 0, 0], ["Cs", "2d", "1/3", "2/3", 0.3276], ["Ag", "2d", "1/3", "2/3", 0.8289], ["Pd", "1b", 0, 0, 0.5], ["Br", "3e", 0.5, 0, 0], ["Br", "6i", 0.1604, 0.8396, 0.6594]], "relaxed_in": "r²SCAN+rVV10", "starting_structure": "a calculated one from the Alexandria database"}, "values": {"sites": {"Cs1": {"Vzz_1e21_V_per_m2": 0.95, "asymmetry": 0.0, "isotope": "133Cs", "quadrupole_coupling_size_MHz": 0.079, "highest_NQR_line_MHz": 0.017}, "Cs2": {"Vzz_1e21_V_per_m2": -0.69, "asymmetry": 0.0, "isotope": "133Cs", "quadrupole_coupling_size_MHz": 0.057, "highest_NQR_line_MHz": 0.012}, "Ag": {"Vzz_1e21_V_per_m2": 0.6, "asymmetry": 0.0}, "Pd": {"Vzz_1e21_V_per_m2": null}, "Br1": {"Vzz_1e21_V_per_m2": 36.5, "asymmetry": 0.01, "Vzz_axis": "towards a neighbouring Ag", "isotope": "79Br", "quadrupole_coupling_size_MHz": 273, "highest_NQR_line_MHz": 136}, "Br2": {"Vzz_1e21_V_per_m2": 52.2, "asymmetry": 0.01, "Vzz_axis": "along its bonds to Ag and Pd", "isotope": "79Br", "quadrupole_coupling_size_MHz": 389, "highest_NQR_line_MHz": 195}}}, "ground_state": {"method": "r²SCAN+rVV10", "program": "dft", "energy_above_hull_meV_per_atom": 9, "magnetic_order": "none"}, "notes_on_the_results": {"notes": ["In 10²¹ V/m², Vzz comes out as −0.09 (asymmetry 0.00) at Pd. That isn't given as a value, since it's what is left of large parts that cancel, on which our codes have disagreed.", "By Löwdin's projections, Br1's p orbital along the axis of Vzz holds 1.66 electrons, and the two across it 1.88 each on average; Br2's p orbital along the axis of Vzz holds 1.53 electrons, and the two across it 1.89 each on average. These counts move charge from anions to cations, so they compare only between sites with like neighbours, and to about 0.03 electron. In our tests such counts followed large changes of a gradient, but not always those of about 10%.", "At Cs1, Cs2 and Ag, a coarser mesh of k-points may change the gradient by up to a quarter, or by 0.04 × 10²¹ V/m² where it is small.", "The remaining notes are on the crystal's structure and ground state.", "In our runs, under 1% of the halogen-rich crystals that began from a measured structure were metals without moments. So the real crystal may distort, split its valences or take moments, and have a gap, though HSE06 seldom opened one in such a metal's own structure."]}, "run_times": {"this_property": ["r²SCAN+rVV10 single point with electric field gradients, 2 runs (15 atoms): 7 s (243 k-points) and 14 s (525 k-points) on 16 vCPUs (AMD EPYC).", "r²SCAN+rVV10 single point (15 atoms, 243 k-points): 22 s on 16 vCPUs (Intel Xeon).", "Together these used 11 vCPU-minutes."]}}